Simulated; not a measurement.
{"formula": "Ca3Pd4Zn2", "space_group": "C2/m", "property": "Bader charges", "method": {"name": "r²SCAN, with Bader's analysis of the density", "program": "our DFT code", "known_error": "In our tests on over 100 crystals, our DFT code's and VASP's mean charges of an element differed by 0.01 e in the median, and by about 0.3 e at most, in perchlorates, where our DFT code's match a calculation with all the electrons."}, "notes": ["Sites are numbered by element in the order of the structure's list, and are given only where an element's atoms differ by 0.05 e or more.", "A Bader charge is not an oxidation state: in a salt it's usually smaller, and in an alloy it also counts how the atoms share the space.", "Our own script averages the atoms' charges, and gives any maximum of the density on a bond between two like atoms of a non-metal or metalloid to those atoms.", "Electrons between the atoms, as in an electride, count as an atom's unless the density has a maximum there."], "structure": {"cell": {"a": 10.273, "b": 4.293, "c": 8.586, "beta": 99.28}, "sites": [["Ca", "2a", 0, 0, 0], ["Ca", "4i", 0.3784, 0, 0.6171], ["Pd", "4i", 0.0909, 0, 0.6363], ["Pd", "4i", 0.2751, 0, 0.9123], ["Zn", "4i", 0.3173, 0, 0.2212]], "relaxed_in": "r²SCAN", "starting_structure": "a calculated one from the Alexandria database"}, "values": {"mean_charges_e": {"Ca": 1.38, "Pd": -1.03, "Zn": 0.0}, "charges_of_unlike_sites_e": {"Ca1": 1.42, "Ca2": 1.36, "Pd1": -1.15, "Pd2": -0.92}, "mean_basin_volumes_Å3": {"Ca": 14.7, "Pd": 26.3, "Zn": 18.8}}, "ground_state": {"method": "r²SCAN", "program": "our DFT code", "energy_above_hull_meV_per_atom": 37, "magnetic_order": "none"}, "run_times": {"this_property": ["Our DFT code, r²SCAN single point with Bader charges (9 atoms, 480 k-points): 14 s on 16 vCPUs (AMD EPYC)."]}}